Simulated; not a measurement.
{"formula": "Ti5P2", "space_group": "C2/c", "property": "optical response and colour of a metal", "method": {"name": "r²SCAN", "program": "dft", "known_error": "In our tests on 21 metals, its reflectance near 633 nm missed the measured one by 4 percentage points in the median, but by 19 to 28 in copper, TiN and AuAl₂, and in an earlier test by 38 in VN."}, "notes": ["The spectrum is that of independent particles, without local fields or spin–orbit coupling. The free electrons' damping isn't calculated, but taken as 0.1 eV. The transitions between bands are smeared by 0.1 eV, and their lifetimes, which would smooth peaks and dips, are left out.", "A reflectance is a flat surface's at normal incidence, and the colour is that of its mirror reflection in daylight. They and ε are means over polarisations. The film is free-standing and has that mean ε, and the sunlight is AM1.5G. The sphere is far smaller than the wavelength, and a value for a range is a mean over photon energy.", "The lowest plasmon is taken as the first energy at which ε₁ rises through zero with an ε₂ under 2, or under 5 if that zero is sharp. The strongest peak of energy loss can lie far higher. Over 8 eV ε₁ often grazes zero, so the plasmon can be many eV wide, and another zero could have counted. Its energy hasn't been tested against measurement."], "values": {"unscreened_plasma_energy_of_free_electrons_eV": 2.06, "least_unscreened_plasma_energy_over_polarisations_eV": 2.0, "polarisation_of_plasmon_and_onset": "none, as they are those of the mean ε", "lowest_plasmon_eV": 19.05, "interband_onset_eV": null, "reflectance_percent": {"450 nm": 53, "550 nm": 56, "633 nm": 57, "650 nm": 57}, "permittivity_at_633_nm": {"ε1": -0.78, "ε2": 24}, "interband_ε2": {"0.5 eV": 67, "0.75 eV": 49, "1 eV": 41, "1.25 eV": 32, "1.5 eV": 30, "2 eV": 23, "3 eV": 12, "5 eV": 9.3}, "plasmonic_quality_−ε1/ε2_at_633_nm": 0.03, "colour_CIELAB": {"L*": 80, "a*": 0, "b*": 3, "C*": 3}, "sunlight_absorbed_by_an_opaque_piece_percent": 42, "daylight_through_a_10_nm_film_percent": 22, "width_of_hyperbolic_range_eV": 0.0, "absorption_of_a_small_sphere_in_water_um2_per_um3": {"400 to 700 nm": 16, "700 to 1350 nm": 4.5}, "mean_interband_ε2_from_800_to_2500_nm": 41}, "structure": {"cell": {"a": 13.046, "b": 5.035, "c": 6.563, "beta": 95.48}, "sites": [["Ti", "4e", 0, 0.1379, 0.25], ["Ti", "8f", 0.0919, 0.3621, 0.9287], ["Ti", "8f", 0.2254, 0.1001, 0.3073], ["P", "8f", 0.1071, 0.1762, 0.5765]], "relaxed_in": "r²SCAN", "starting_structure": "a calculated one from the Alexandria database"}, "ground_state": {"method": "r²SCAN", "program": "dft", "energy_above_hull_meV_per_atom": 94, "magnetic_order": "none"}, "notes_on_the_results": {"notes": ["The free electrons' plasma energy is 2.06 eV (2.1 at 31° from c, 2.1 along b and 2.0 at 37° from a). The mean ε₁ first rises through zero at 0.55 eV, but with an ε₂ of 63 that is too damped to count as a plasmon. The lowest zero that is sharp, or has little loss, is the plasmon at 19.05 eV.", "The mean ε₂ of the transitions between bands is already over 1 at 0.3 eV, the lowest energy that is looked at, so no onset is given. A clear window, in which it stays under 1 just above the plasmon, is looked for only where the plasmon lies under 5 eV.", "At 633 nm, by axis, ε is −3.3 + 27i along b, 0.03 + 24i at 20° from a and 0.89 + 21i at 25° from c. Depending on the polarisation, the reflectance runs from 53 to 60%, a contrast of 7 points.", "The absorption of a small sphere of it in water has no strong, clear peak between 0.5 and 5 eV, but rises to 45 μm² per μm³ by 5 eV. The sphere's plasmon needs ε₁ near −3.5 and a small ε₂.", "From 2.92 eV to 3.94 eV, ε₁ is negative for one polarisation and positive for another, and that is the widest of several such stretches. But to count as hyperbolic it has to be larger in size than ε₂ in both, and no such range is 0.05 eV wide. Within that stretch it comes nearest at 3.39 eV, where ε is −1.3 + 9.4i along b and 1.4 + 9.3i at 36° from a."]}, "run_times": {"this_property": ["r²SCAN single point with independent-particle optics (14 atoms, 288 k-points, 144-point k-mesh for the optics, 187 bands, k·p interpolation between the k-points): 2.0 min on 16 vCPUs (Intel Xeon)."]}}